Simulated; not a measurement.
{"formula": "Th2PuP3", "space_group": "Immm", "property": "Bader charges", "method": {"name": "r²SCAN, with Bader's analysis of the density", "program": "our DFT code", "known_error": "In our tests on over 100 crystals, our DFT code's and VASP's mean charges of an element differed by 0.01 e in the median, and by about 0.3 e at most, in perchlorates, where our DFT code's match a calculation with all the electrons."}, "notes": ["A Bader charge is not an oxidation state: in a salt it's usually smaller, and in an alloy it also counts how the atoms share the space.", "Our own script averages the atoms' charges, and gives any maximum of the density on a bond between two like atoms of a non-metal or metalloid to those atoms.", "Electrons between the atoms, as in an electride, count as an atom's unless the density has a maximum there.", "The values leave out spin–orbit coupling.", "The remaining notes are on the crystal's structure and ground state.", "A partly filled 5f shell has several states in r²SCAN, and a calculation can end in one that is up to 0.1 eV per atom above the lowest, with another gap and another ranking of the magnetic orders. In our tests, r²SCAN's volumes for metals with moments on plutonium ran from 6% too small to 10% too large.", "The ground state's moments on plutonium are the spins alone, without the orbital moments that spin–orbit coupling brings. The real moments on plutonium, and their order, may be quite different, and in many such metals they vanish.", "DFT can miss strong correlation in the 5f bands of plutonium, so the real states at the Fermi level may be quite different.", "r²SCAN can give a metal moments that are too large, or that the real one lacks, and can choose the wrong order."], "structure": {"cell": {"a": 4.133, "b": 5.842, "c": 12.351}, "sites": [["Th", "4i", 0, 0, 0.3336], ["Pu", "2a", 0, 0, 0], ["P", "2d", 0.5, 0, 0.5], ["P", "4j", 0.5, 0, 0.1645]], "relaxed_in": "r²SCAN", "starting_structure": "a calculated one from the Alexandria database"}, "values": {"mean_charges_e": {"Th": 1.95, "Pu": 1.49, "P": -1.79}, "mean_basin_volumes_Å3": {"Th": 22.5, "Pu": 21.4, "P": 27.5}}, "ground_state": {"method": "r²SCAN", "program": "our DFT code", "energy_above_hull_meV_per_atom": 8, "magnetic_order": "antiferromagnetic"}, "run_times": {"this_property": ["Our DFT code, r²SCAN single point with Bader charges (12 atoms, 288 k-points, spin-polarised): 2.3 min on 16 vCPUs (Intel Xeon)."]}}